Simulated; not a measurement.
{"formula": "CaZnOS", "space_group": "Pnma", "property": "effective masses", "method": {"name": "r²SCAN without spin–orbit coupling or phonons, as the bare bands' conductivity masses, averaged over each edge's carriers at 300 K", "program": "The DFT code and BoltzTraP2 26.3.1", "known_error": "In our tests against HSE06 with spin–orbit coupling, r²SCAN's mean masses were 8% off for the electrons of 12 semiconductors and 13% off for the holes of nine, which were mostly too light."}, "notes": ["A carrier's mass is the harmonic mean over directions.", "The distance to the next band is the least at one k-point, among the states within 0.1 eV of the edge.", "The remaining notes are on the crystal's structure and ground state.", "The gap in r²SCAN is typically 20 to 30% too narrow, by our tests."], "structure": {"cell": {"a": 5.711, "b": 3.749, "c": 13.141}, "sites": [["Ca", "4c", 0.2479, 0.25, 0.0919], ["Zn", "4c", 0.1608, 0.25, 0.8143], ["O", "4c", 0.3143, 0.25, 0.6849], ["S", "4c", 0.2429, 0.25, 0.4171]], "relaxed_in": "r²SCAN", "starting_structure": "a calculated one from the Open Quantum Materials Database"}, "values": {"electron_mass_mₑ": 0.32, "electron_masses_by_direction_mₑ": {"along b": 0.28, "along c": 0.31, "along a": 0.39}, "electron_density_of_states_mass_mₑ": 0.31, "effective_density_of_conduction_states_at_300_K_per_cm3": 4.4e+18, "conduction_bottom_at": "Γ", "distance_to_the_next_conduction_band_eV": 0.99, "hole_mass_mₑ": 0.67, "hole_masses_by_direction_mₑ": {"along b": 0.29, "along c": 1.5, "along a": 2.9}, "hole_density_of_states_mass_mₑ": 0.99, "effective_density_of_valence_states_at_300_K_per_cm3": 2.5e+19, "valence_top_at": "Γ", "distance_to_the_next_valence_band_eV": 0.13}, "ground_state": {"method": "r²SCAN", "program": "dft", "energy_above_hull_meV_per_atom": 24, "magnetic_order": "none"}, "notes_on_the_results": {"notes": ["The remaining notes are on the crystal's structure and ground state.", "Another structure of this formula, one from the Materials Project in space group P6_3mc, lies 19 meV per atom below the crystal."]}, "run_times": {"this_property": ["r²SCAN single point with band energies, 6 runs (16 atoms, 32 k-points): from 8 s (bands at 50 k-points) to 19 s (bands at 320 k-points) on 16 vCPUs (AMD EPYC), summing to 72 s.", "BoltzTraP2, band interpolation and Boltzmann transport (16 atoms, 6 bands, 458 irreducible k-points): 23 s on 4 vCPUs (AMD EPYC).", "Together these used 21 vCPU-minutes."]}}